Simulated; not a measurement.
{"formula": "Pb2B2O5", "space_group": "P1", "property": "elastic stiffness", "method": {"name": "r²SCAN, from the stresses under strains of about 1% with the atoms relaxed, at 0 K", "program": "dft", "known_error": "In our tests of r²SCAN on semiconductors and insulators without moments, the bulk modulus was typically 6% from the measured one (167 crystals), and the shear modulus 4%, mostly too high (57)."}, "notes": ["The constants are the independent ones, in Voigt's notation, with x along a and y in the plane of a and b.", "The first three moduli are a polycrystal's, as Hill's means of Reuss's and Voigt's bounds, and they give the sound speeds and the Debye temperature. The hydrostatic bulk modulus is a single crystal's, in the limit of zero pressure. The minimum conductivity is Cahill's estimate of what vibrations alone would carry in the same solid fully disordered, at high temperature, and isn't the crystal's.", "An elastically stable crystal can still have unstable vibrations.", "The values leave out spin–orbit coupling.", "The remaining notes are on the crystal's structure and ground state.", "The gap in r²SCAN is typically 20 to 30% too narrow, by our tests.", "With spin–orbit coupling a gap in r²SCAN is usually too narrow, so it needn't be nearer the real one than the gap without."], "caution": "Some of these results are doubtful; see the notes after them.", "values": {"bulk_modulus_GPa": 50.6, "shear_modulus_GPa": 28.2, "young_modulus_GPa": 71.3, "poisson_ratio": 0.26, "elastically_stable": true, "elastic_constants_GPa": {"C11": 83.2, "C12": 39.5, "C13": 24.2, "C22": 101, "C23": 30.2, "C33": 108, "C44": 43.6, "C55": 34.5, "C66": 19.6, "C14": -0.1, "C15": -4.3, "C16": -4.3, "C24": 4.8, "C25": 0.7, "C26": -8.2, "C34": 5.3, "C35": 23.0, "C36": -4.2, "C45": -7.3, "C46": 12.5, "C56": 1.3}, "density_g_per_cm3": 7.04, "hydrostatic_bulk_modulus_GPa": 47.8, "bulk_modulus_bounds_GPa": [47.8, 53.3], "shear_modulus_bounds_GPa": [23.6, 32.7], "universal_anisotropy_index": 2.0, "bulk_over_shear_modulus": 1.79, "young_moduli_along_x_y_z_GPa": [63.7, 75.1, 76.2], "linear_compressibilities_along_x_y_z_per_TPa": [7.11, 5.83, 7.96], "longitudinal_sound_speed_km_per_s": 3.54, "transverse_sound_speed_km_per_s": 2.0, "mean_sound_speed_km_per_s": 2.22, "debye_temperature_K": 278, "minimum_lattice_thermal_conductivity_W_per_m_K": 0.74}, "structure": {"cell": {"a": 6.999, "b": 7.243, "c": 7.843, "alpha": 76.39, "beta": 76.63, "gamma": 73.66}, "sites": [["Pb", "1a", 0, 0, 0], ["Pb", "1a", 0.0168, 0.0841, 0.4871], ["Pb", "1a", 0.1926, 0.5564, 0.328], ["Pb", "1a", 0.566, 0.9541, 0.8559], ["Pb", "1a", 0.6642, 0.4707, 0.6621], ["Pb", "1a", 0.7514, 0.4872, 0.1711], ["B", "1a", 0.0431, 0.6396, 0.7983], ["B", "1a", 0.1895, 0.3099, 0.6991], ["B", "1a", 0.2023, 0.3453, 0.0069], ["B", "1a", 0.4906, 0.8596, 0.3942], ["B", "1a", 0.5234, 0.1634, 0.1583], ["B", "1a", 0.53, 0.1572, 0.4825], ["O", "1a", 0.0334, 0.2586, 0.0983], ["O", "1a", 0.0455, 0.1889, 0.7305], ["O", "1a", 0.0782, 0.5215, 0.6735], ["O", "1a", 0.117, 0.562, 0.9557], ["O", "1a", 0.305, 0.266, 0.8427], ["O", "1a", 0.3255, 0.2877, 0.5236], ["O", "1a", 0.3445, 0.3235, 0.1262], ["O", "1a", 0.4699, 0.9702, 0.2272], ["O", "1a", 0.4866, 0.6675, 0.4335], ["O", "1a", 0.5153, 0.9504, 0.5223], ["O", "1a", 0.614, 0.2102, 0.2933], ["O", "1a", 0.6627, 0.1712, 0.5965], ["O", "1a", 0.6709, 0.1463, 0.9938], ["O", "1a", 0.9023, 0.4318, 0.407], ["O", "1a", 0.9314, 0.8271, 0.7695]], "relaxed_in": "r²SCAN", "starting_structure": "a calculated one from the Materials Project"}, "ground_state": {"method": "r²SCAN", "program": "dft", "energy_above_hull_meV_per_atom": 0, "magnetic_order": "none"}, "notes_on_the_results": {"notes": ["The crystal is so anisotropic that its polycrystal's shear modulus, and what follows from that, is only a rough guide."]}, "run_times": {"this_property": ["r²SCAN relaxation in a fixed cell for the elastic constants, 13 runs (27 atoms, 60 k-points): from 30 s (3 steps) to 62 s (7 steps) on 16 vCPUs (AMD EPYC), summing to 11 min."]}}